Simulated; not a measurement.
{"formula": "Ti3O5", "space_group": "C2/m", "property": "band gap", "method": {"name": "HSE06, without phonons or spin–orbit coupling", "program": "dft", "known_error": "In our tests on seven magnetic oxides of Ti or V, HSE06's gap was 0.9 to 2.2 eV wider than the measured one."}, "notes": ["HSE06 can hold up moments and open a false gap in a compound that is really a metal, as many with one d electron or a mixed valence are.", "The remaining notes are on the crystal's structure and ground state.", "A real form can lie above another if it is made at high pressure or temperature. DFT can also misrank two forms, as r²SCAN puts rutile above anatase, and hcp Co above bcc.", "r²SCAN+U can choose the wrong magnetic order, or give one to a crystal that really has none.", "A U can give moments to a compound with one d electron that really has none, as it does the metal SrVO₃, and VO₂, whose ions really pair."], "caution": "The crystal's structure or ground state is in some doubt; see the notes after the results.", "structure": {"cell": {"a": 9.949, "b": 3.808, "c": 9.506, "beta": 91.58}, "sites": [["Ti", "4i", 0.0605, 0, 0.3579], ["Ti", "4i", 0.1336, 0, 0.0479], ["Ti", "4i", 0.2144, 0, 0.7318], ["O", "4i", 0.0465, 0, 0.8462], ["O", "4i", 0.1249, 0, 0.5631], ["O", "4i", 0.2467, 0, 0.2435], ["O", "4i", 0.3187, 0, 0.9384], ["O", "4i", 0.3991, 0, 0.6583]], "relaxed_in": "r²SCAN+U (U = 1.4 eV on Ti)", "starting_structure": "a measured one from the Crystallography Open Database"}, "values": {"band_gap_eV": 1.34, "gap_type": "direct", "valence_top_at": "Γ", "conduction_bottom_at": "Γ", "least_direct_gap_eV": 1.34, "sizes_of_the_largest_moments_within_atomic_spheres_μB": {"Ti": 0.6}}, "measured": ["Measured: band gap 0.3 eV (single crystal, 295 K, onset of optical conductivity from polarized reflectivity).", "Measured: band gap 0.14 eV."], "ground_state": {"method": "r²SCAN+U", "program": "dft", "energy_above_hull_meV_per_atom": 16, "band_gap_eV": 0.65, "magnetic_order": "antiferromagnetic"}, "notes_on_the_results": {"notes": ["The remaining notes are on the crystal's structure and ground state.", "The crystal lies 16 meV per atom above another structure of this formula, one from the Materials Project in space group C2/m too but with its atoms arranged differently."]}, "run_times": {"this_property": ["HSE06 single point (16 atoms, 60 k-points, spin-polarised): 8.3 min on 16 vCPUs (AMD EPYC)."]}}